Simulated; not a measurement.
{"formula": "LiSc2I6", "space_group": "P-1", "property": "magnetic ground state among collinear orders", "method": {"name": "r²SCAN+rVV10", "program": "dft", "known_error": "On insulators without a U in our tests, it told rightly whether a magnet has a net moment or is an antiferromagnet in 124 of 135, missed measured ordered moments by 0.4 μB on average, and gave an order to 9 of 22 that really have none. Its competing phases and elements may have used any of our builds. Put on one zero, their energies agreed within 0.13 meV per atom in nine of ten, but about one magnetic run in fifty ended in another state."}, "notes": ["The moments are spins alone, and a site's is that within a sphere whose radius is about 0.4 of its atom's shortest bond.", "A label such as Sc1 counts that element's sites, in the structure's order.", "The values with spin–orbit coupling rest on a further run, with no atom moved and the spins started along c. All the others leave it out.", "Without a U, the gap in r²SCAN+rVV10 of a compound with moments on an open d shell can be several times too narrow."], "caution": "Some of these results are doubtful; see the notes after them.", "values": {"magnetic_order": "antiferromagnetic", "kind_of_order_is_decided_in_this_method": true, "net_moment_μB_per_formula_unit": 0.0, "site_moments_μB": {"Sc1": [0.33, -0.33], "Sc2": [0.34, -0.34]}, "with_spin_orbit": {"sizes_of_spin_moments_μB": {"Sc": 0.34}}, "without_it_on_the_same_k_points": {"sizes_of_spin_moments_μB": {"Sc": 0.34}}, "list_of_orders_from_another_structure_or_filling": [{"order": "spins opposed in none of the Sc–Sc pairs at 4.10 Å, all at 4.38 Å, all at 7.00 Å and all at 7.35 Å", "energy_meV_per_magnetic_atom": -5.8}, {"order": "spins opposed in none of the Sc–Sc pairs at 4.10 Å, all at 4.38 Å, none at 7.00 Å and all at 7.35 Å", "energy_meV_per_magnetic_atom": -5.8}, {"order": "spins opposed in none of the Sc–Sc pairs at 4.10 Å, all at 4.38 Å, none at 7.00 Å and none at 7.35 Å", "energy_meV_per_magnetic_atom": -5.8}, {"order": "the ground state's order (spins opposed in half of the Sc–Sc pairs at 4.10 Å, 1/4 at 4.38 Å, half at 7.00 Å and 3/4 at 7.35 Å)", "energy_meV_per_magnetic_atom": -2.3}, {"order": "parallel spins", "energy_meV_per_magnetic_atom": 0}]}, "structure": {"cell": {"a": 7.373, "b": 8.151, "c": 11.091, "alpha": 79.44, "beta": 77.43, "gamma": 73.9}, "sites": [["Li", "2i", 0.0053, 0.2516, 0.4918], ["Sc", "2i", 0.0013, 0.0614, 0.1806], ["Sc", "2i", 0.0024, 0.5976, 0.1759], ["I", "2i", 0.2313, 0.5909, 0.9169], ["I", "2i", 0.2402, 0.4151, 0.59], ["I", "2i", 0.2424, 0.9196, 0.5874], ["I", "2i", 0.2466, 0.0801, 0.9227], ["I", "2i", 0.2479, 0.2528, 0.2415], ["I", "2i", 0.2675, 0.7443, 0.2491]], "relaxed_in": "r²SCAN+rVV10", "starting_structure": "a calculated one from the Alexandria database"}, "ground_state": {"method": "r²SCAN+rVV10", "program": "dft", "energy_above_hull_meV_per_atom": 17}, "notes_on_the_results": {"notes": ["By their coarse meshes of k-points, the list's energies can be several meV off.", "The runs in the list of orders had another structure, spin state or filling of the orbitals than the ground state, so their energies don't measure the coupling of its spins.", "The crystal's relaxation began in space group C2/m with 9 atoms in the primitive cell, and didn't keep that symmetry.", "The crystal lies 17 meV per atom above another structure of this formula, one built by analogy with a form of NaSc₂I₆, in space group P31c.", "Spins are parallel out to 4.31 Å, and opposed in all of the Sc1–Sc2 pairs at 4.36 Å and in none at 4.40 Å. The spins form (111) layers 2.8 to 3.1 Å apart, two up and two down.", "This is the lowest state found from 19 collinear starts. The list's distances and energies, per Sc, are from rougher runs with fewer k-points, on the structure to which parallel spins first relaxed. With the two compared states relaxed and with the full k-points, this state lies 3.6 meV per Sc below parallel spins. The order that is lowest in the list ends 27 meV per Sc above this one. It seems to lack the change of structure that this one has. So that difference may be no coupling of the spins, and the pattern of the opposed spins is in doubt. The list leaves out further states, from −0.4 up. In the list, the states at −5.8 and 0 are metals.", "Parallel spins gain 23 meV per Sc by a distortion that changes the crystal's symmetry, to which an opposed order led, and the comparison allows for that.", "The ground state's band edges weren't searched for again with spin–orbit coupling, so its gap with that may be too wide."]}}